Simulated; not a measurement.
{"formula": "Ba2SrO3", "space_group": "P-3m1", "property": "Seebeck coefficient against doping and temperature", "of": {"carriers": "holes"}, "method": {"name": "Boltzmann equation at a constant relaxation time, on r²SCAN's bands with spin–orbit coupling", "program": "The DFT code and BoltzTraP2 26.3.1", "known_error": "In our only tests with gaps over 1 eV in r²SCAN, on three oxides and TiCoSb, whose gaps reach 2.2 eV, it fell short of all 14 measured coefficients, typically by a third. Our checks add no k-points between the lines that a note describes, so a value can occasionally be off by several times what they show, above all where many bands cross near an edge, as in a supercell."}, "notes": ["Each mass is that of one parabolic band with as many holes and the same conductivity or Seebeck coefficient.", "The values without an axis are for grains of all orientations side by side.", "While one sign of carrier conducts, the coefficient depends on how the relaxation time changes with energy, and not on its length. The second set of values has scattering in proportion to the density of states, which in doped crystals missed measurements by more, nearly always falling short, and sometimes had the wrong sign.", "Doping only moves the Fermi level in the static crystal's bands, which is crude at 10²¹ per cm³. Phonon drag and polarons are left out, and whether the crystal can be so doped or so heated isn't calculated.", "The remaining notes are on the crystal's structure and ground state.", "The gap in r²SCAN is typically 20 to 30% too narrow, by our tests."], "caution": "Some of these results are doubtful; see the notes after them.", "structure": {"cell": {"a": 3.822, "c": 9.419}, "sites": [["Ba", "2d", "1/3", "2/3", 0.3265], ["Sr", "1a", 0, 0, 0], ["O", "1b", 0, 0, 0.5], ["O", "2d", "1/3", "2/3", 0.8467]], "relaxed_in": "r²SCAN", "starting_structure": "a calculated one from the Open Quantum Materials Database"}, "values": {"net_doping_per_cm3": [1e+18, 1e+19, 1e+20, 1e+21], "seebeck_coefficient_microvolt_per_K": {"300 K": [724, 526, 331, 157], "600 K": [827, 629, 431, 240], "900 K": [883, 685, 487, 292]}, "seebeck_coefficient_with_scattering_by_density_of_states_microvolt_per_K": {"300 K": [643, 445, 251, 86], "600 K": [754, 556, 359, 173], "900 K": [820, 622, 424, 232]}, "seebeck_coefficient_by_axis_microvolt_per_K": {"a": {"300 K": [728, 530, 335, 160], "600 K": [826, 628, 430, 238], "900 K": [878, 679, 481, 286]}, "c": {"300 K": [712, 514, 319, 147], "600 K": [832, 633, 436, 248], "900 K": [901, 703, 505, 312]}}, "conductivity_over_relaxation_time_1e18_per_ohm_m_s": {"300 K": [0.012, 0.12, 1.2, 11], "600 K": [0.0087, 0.087, 0.87, 8.1], "900 K": [0.0069, 0.069, 0.69, 6.7]}, "conductivity_over_relaxation_time_by_axis_1e18_per_ohm_m_s": {"a": {"300 K": [0.014, 0.14, 1.4, 13], "600 K": [0.01, 0.1, 1.0, 9.6], "900 K": [0.008, 0.08, 0.8, 7.7]}, "c": {"300 K": [0.0084, 0.084, 0.82, 6.8], "600 K": [0.0057, 0.057, 0.56, 5.2], "900 K": [0.0048, 0.048, 0.47, 4.6]}}, "fermi_level_below_the_valence_band_top_eV": {"300 K": [-0.15, -0.09, -0.03, 0.04], "600 K": [-0.37, -0.25, -0.13, -0.01], "900 K": [-0.62, -0.44, -0.26, -0.08]}, "conductivity_mass_in_electron_masses": {"300 K": [2.3, 2.3, 2.3, 2.6], "600 K": [3.2, 3.2, 3.3, 3.5], "900 K": [4.1, 4.1, 4.1, 4.2]}, "seebeck_mass_in_electron_masses": {"300 K": [6.0, 6.0, 6.1, 6.5], "600 K": [6.6, 6.6, 6.6, 6.7], "900 K": [6.8, 6.8, 6.8, 6.8]}, "highest_power_factor_over_relaxation_time_1e10_W_per_m_K2_s": {"300 K": 26, "600 K": 47, "900 K": 57}, "doping_at_that_power_factor_per_cm3": {"300 K": 1e+21, "600 K": 1e+21, "900 K": 1e+21}, "seebeck_coefficient_at_that_power_factor_microvolt_per_K": {"300 K": 157, "600 K": 240, "900 K": 292}, "gap_of_these_bands_eV": 2.73}, "ground_state": {"method": "r²SCAN", "program": "dft", "energy_above_hull_meV_per_atom": 21, "magnetic_order": "none"}, "notes_on_the_results": {"notes": ["The bands have a gap of 2.73 eV, against a gap of 2.77 eV without spin–orbit coupling.", "Within 0.3 eV of their top, the valence bands have maxima at M (3 valleys), at M (3 valleys, 0.08 eV lower), at Γ (one valley, 0.23 eV lower), at K (2 valleys, 0.24 eV lower) and further off at other points. Valleys with a barrier of under 15 meV between them count as one. Where two bands cross, the interpolation can make the crossing look like a valley.", "The sums count the calculated bands' states within 1.2 eV of the band edges, with BoltzTraP2's limit on the Fermi function's argument (fd._FD_XMAX) set to 60. For the second set, our script finds the mean squared velocity at each energy in bins of 0.005 meV, on up to eight randomly shifted k-meshes.", "BoltzTraP2 interpolated the bands from 431 k-points that symmetry leaves distinct, and misses further points near the edges by about 1 meV. The crystal's lattice planes lie up to 9.4 Å apart, so each k-point near a band edge was put on a line of 16 across the zone, at right angles to those planes. As a check, the sums were repeated with lines of half as many, and with a Fourier series that is smoother from one line to the next, each time with other random shifts. That changes the given tables of Seebeck coefficients and conductivities by 4% or less, with a coefficient's size taken as at least 86 μV/K and at most 500.", "The highest power factor is sought among the dopings of 10¹⁷ to 10²¹ per cm³ that give the coefficient the carriers' own sign, and leave the Fermi level within 0.5 eV of the gap. At 300, 600 and 900 K it is still rising at one of those limits."]}, "run_times": {"this_property": ["r²SCAN+SOC single point with band energies, 2 runs (6 atoms, 72 k-points): 7 s (bands at 50 k-points) and 10 s (bands at 100 k-points) on 16 vCPUs (AMD EPYC).", "r²SCAN+SOC single point with band energies (6 atoms, 72 k-points, bands at 34 k-points): 15 s on 4 vCPUs (AMD EPYC).", "r²SCAN+SOC single point with band energies, 2 runs (6 atoms, 72 k-points): 73 s (bands at 141 k-points) and 74 s (bands at 140 k-points) on 4 vCPUs (Intel Xeon).", "BoltzTraP2, band interpolation and Boltzmann transport, 3 runs (6 atoms, 10 bands): from 28 s (271 irreducible k-points) to 32 s (431 irreducible k-points) on 4 vCPUs (AMD EPYC), summing to 90 s.", "BoltzTraP2, band interpolation and search for valleys (6 atoms, 10 bands, 156 irreducible k-points): 4 s on 4 vCPUs (AMD EPYC).", "Together these used 22 vCPU-minutes."]}}